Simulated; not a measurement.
{"formula": "CsAgI2", "space_group": "I4/mcm", "property": "spin–orbit splittings at the band edges", "method": {"name": "r²SCAN with spin–orbit coupling", "program": "dft", "known_error": "In our tests on 11 semiconductors with no atom heavier than tellurium, r²SCAN's split-off energies were typically 5% under the measured ones (in Carrier and Wei, arXiv:cond-mat/0403409), while its gaps are usually too narrow, and its spin splittings have had only one test against measurement (Sakano et al., arXiv:1205.3005)."}, "notes": ["The bands, and so the gap, were made self-consistent with spin–orbit coupling, with no atom moved.", "The crystal has an inversion, which with time reversal keeps every level twofold, so no band's spins are split.", "The remaining notes are on the crystal's structure and ground state.", "r²SCAN+rVV10 puts Cu's and Ag's filled d levels too high, so such a compound's gap is typically 1 to 2 eV too narrow, and can close.", "With spin–orbit coupling a gap in r²SCAN+rVV10 is usually too narrow, so it needn't be nearer the real one than the gap without."], "caution": "Some of these results are doubtful; see the notes after them.", "structure": {"cell": {"a": 8.776, "c": 8.003}, "sites": [["Cs", "4a", 0, 0, 0.25], ["Ag", "4b", 0, 0.5, 0.25], ["I", "8h", 0.1678, 0.6678, 0]], "relaxed_in": "r²SCAN+rVV10", "starting_structure": "a calculated one from the Alexandria database"}, "values": {"r²SCAN_gap_without_the_coupling_eV": 3.21, "r²SCAN_gap_with_the_coupling_eV": 2.95, "valence_top_at": "Γ", "conduction_bottom_at": "Γ", "valence_spin_splitting_meV": 0, "valence_spin_splitting_coefficient_α_eV_Å": 0, "conduction_spin_splitting_meV": 0, "conduction_spin_splitting_coefficient_α_eV_Å": 0}, "ground_state": {"method": "r²SCAN+rVV10", "program": "dft", "energy_above_hull_meV_per_atom": 6, "magnetic_order": "none"}, "notes_on_the_results": {"notes": ["Without the coupling, the valence edge at Γ has three levels within 357 meV. With it, the second pair of levels there lies 208 meV lower than the first, and the third 887 meV lower. The closest fit to one threefold level has a split-off energy of 717 meV. That doesn't count as a value, since levels so far apart may be unrelated, and fit by chance.", "Without the coupling, the conduction edge isn't a threefold level that lies clear of the other bands, so it gets no split-off energy."]}, "run_times": {"this_property": ["r²SCAN single point, 2 runs (8 atoms): 6 s (3×3×3 k-mesh) and 10 s (5×5×5 k-mesh) on 4 vCPUs (Intel Xeon).", "r²SCAN single point with band energies, 2 runs (8 atoms, 3×3×3 k-mesh): 8 s (bands at 3 k-points) and 12 s (bands at 36 k-points) on 4 vCPUs (Intel Xeon).", "r²SCAN+SOC single point with band energies (8 atoms, 3×3×3 k-mesh, with a search for the band edges over many further k-points): 5 s on 16 vCPUs (AMD EPYC).", "Together these used 3.7 vCPU-minutes."]}}